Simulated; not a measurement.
{"material": "amorphous Sn₆₅In₂₈Ga₇ oxide", "nominal_atomic_percent": {"Ga": 2.48, "In": 9.91, "O": 64.6, "Sn": 23.01}, "how_its_cells_were_made": "The learned potential PET-MAD-S 1.6 cooled 6 melts of about 100 atoms (starting temperature 3300 to 4000 K) at 73 to 240 K/ps, with its pressure corrected to DFT's, to 45% of their starting temperature, and then to 300 K in a few ps. VASP, in r²SCAN+rVV10 without spin, then relaxed each glass's atoms and volume at 0 K. Springs kept the hot anions from pairing. So fast a quench leaves more disorder than a real glass has, and the composition may really crystallise or unmix.", "cell": "Number 5 of 6. One cell's values scatter about the glass's.", "atoms_in_the_cell": {"Ga": 2, "In": 10, "O": 64, "Sn": 23}, "structure": {"method": "A learned potential's quench, last relaxed in r²SCAN+rVV10 by our DFT code.", "cubic_cell_side_angstrom": 10.802, "positions_angstrom": {"Ga": [[4.55, 7.09, 1.91], [1.92, 7.41, 6.58]], "In": [[8.59, 1.08, 0.25], [7.07, 4.38, 6.38], [4.72, 1.74, 6.37], [3.68, 4.84, 5.53], [3.51, 10.7, 9.19], [0.72, 2.88, 10.53], [5.53, 4.3, 2.99], [6.78, 5.28, 10.04], [9.96, 2.67, 4.16], [8.58, 8.76, 8.35]], "O": [[10.12, 4.6, 2.87], [7.6, 4.96, 3.25], [4.47, 2.39, 0.36], [8.97, 5.27, 5.78], [7.09, 2.44, 7.87], [8.2, 2.42, 5.41], [0.38, 6.65, 0.76], [1.75, 9.16, 1.68], [0.17, 4.63, 9.29], [2.47, 3.34, 9.54], [7.89, 8.87, 10.36], [9.66, 2.86, 0.49], [7.84, 4.97, 8.2], [9.32, 8.02, 5.39], [1.67, 0.87, 8.19], [4.41, 10.39, 0.28], [0.51, 6.68, 3.77], [3.17, 0.84, 2.6], [5.05, 6.2, 3.48], [0.32, 9.66, 3.64], [9.14, 10.46, 1.67], [7.07, 3.43, 0.28], [1.54, 8.89, 5.64], [8.05, 10.53, 7.17], [6.48, 10.78, 2.5], [9.0, 7.68, 2.41], [3.37, 3.97, 3.64], [0.84, 0.76, 0.09], [8.47, 2.26, 2.71], [7.09, 8.03, 7.15], [0.54, 1.55, 2.89], [2.59, 5.91, 10.25], [5.38, 6.11, 6.27], [6.71, 8.31, 4.3], [9.5, 7.01, 9.02], [2.08, 9.18, 9.39], [4.57, 1.43, 8.36], [10.62, 9.05, 10.66], [6.66, 0.76, 10.55], [8.4, 5.75, 0.49], [2.9, 6.75, 5.1], [4.81, 8.93, 6.24], [10.48, 9.36, 7.61], [5.4, 3.53, 5.53], [2.55, 3.88, 7.0], [0.75, 6.11, 7.16], [3.87, 8.65, 3.34], [5.09, 4.21, 9.29], [5.01, 5.27, 1.14], [10.48, 0.89, 5.95], [2.82, 1.51, 5.53], [9.55, 0.85, 9.12], [8.31, 10.38, 4.38], [4.03, 7.88, 0.33], [6.26, 8.15, 1.6], [0.97, 3.25, 4.89], [2.59, 6.72, 2.15], [5.94, 0.49, 5.31], [5.09, 9.35, 8.75], [3.18, 6.84, 7.83], [5.97, 7.05, 9.52], [10.25, 3.1, 7.31], [5.66, 2.29, 3.0], [1.9, 3.83, 1.37]], "Sn": [[7.69, 9.18, 2.69], [2.03, 7.83, 0.17], [4.88, 0.91, 1.65], [6.88, 9.57, 5.86], [5.78, 8.87, 10.59], [10.42, 9.68, 5.55], [1.9, 8.27, 3.58], [7.18, 1.32, 3.93], [0.4, 10.39, 9.2], [8.84, 1.59, 7.3], [5.16, 7.55, 7.78], [0.36, 10.61, 1.84], [8.5, 4.06, 1.62], [9.26, 6.43, 4.11], [3.67, 4.23, 0.09], [9.76, 5.34, 7.83], [2.32, 2.26, 3.62], [4.82, 7.62, 4.76], [5.92, 2.35, 9.59], [9.38, 7.48, 0.24], [2.0, 5.12, 8.52], [1.25, 2.22, 6.69], [1.07, 5.44, 2.24]]}}, "density": {"method": "The volume that VASP's r²SCAN+rVV10 gave after the learned potential's quench.", "known_error": "It was 4% from the measured density (root mean square) in 45 oxide glasses and dense films.", "g_per_cm3": 6.64}, "thermal_conductivity": {"method": "Calculated by the harmonic theory of Allen and Feldman, in r²SCAN+rVV10 without spin, by our plane-wave PAW DFT code. That relaxed the cell's atoms again at its volume, to 0.003 eV/Å, and found its force constants by perturbation theory, at 500 eV and Γ. They were interpolated to 4×4×4 wavevectors, with the long-ranged forces of the Born charges. A mode's diffusivity sums its couplings to the others by the heat flux, and we gave that sum's delta function a Gaussian's standard deviation of 1.1 meV, which is four spacings of the lower half of the modes. The modes have Bose–Einstein statistics, and the structure is frozen at every temperature. Anharmonicity, the long free paths of sound waves, any electrons' heat and a film's interfaces are left out.", "known_error": "It usually reads low, and it failed its check on films. For about 55 bulk oxide glasses at room temperature, it gave a median 0.8 of the measured value, and 0.65 to 1.1 for eight in ten. About a quarter of those were measured as diffusivities, which we multiplied by our own heat capacities. For 19 oxide and nitride films the median was 0.8 too, but that range was 0.5 to 1.6, and it predicted the changes between one laboratory's films no better than assuming none. In–Zn and In–Ga–Zn oxides read 0.45 to 0.75, and no oxide of Hf or Zr could be checked. Other temperatures are nearly unchecked, and the cold values can be much lower still, as Si₃N₄'s was at 100 K.", "cautions": ["Some of these results are doubtful; see the notes after them."], "at_300_k_w_per_m_k": 0.814, "along_x_y_and_z_at_300_k_w_per_m_k": [0.891, 0.735, 0.816], "by_temperature_w_per_m_k": {"100 K": 0.451, "150 K": 0.593, "200 K": 0.694, "250 K": 0.764, "300 K": 0.814, "400 K": 0.875, "500 K": 0.908, "600 K": 0.928}, "notes_on_the_results": {"cautions": ["In this cell, some interpolated modes away from Γ are imaginary, and are left out.", "In this cell, halving or doubling the Gaussian changes the value at 100 K by 15%."]}}, "dielectric_response": {"method": "Perturbation theory in r²SCAN+rVV10 by our DFT code, on a shifted 2×2×2 mesh, with the ions' part from the harmonic modes at Γ. One soft mode can dominate that part in a cell.", "known_error": "These weren't themselves checked against measurements. In 356 oxide cells both constants were a median 2% above those of a method in VASP, whose static constant erred by about 25% against measured oxides. That one was 1.6 to 1.8 times too high for five of nine films with much La or Zr, and only 0.4 to 0.6 of the four highest measured constants, those of Nb₂O₅, SrTa₂O₆, LaLuO₃ and a bismuth borate.", "electronic_dielectric_constant": 4.36, "static_dielectric_constant": 17.2, "mean_born_charges_e": {"Ga": 3.08, "In": 3.31, "O": -2.1, "Sn": 4.13}}, "notes_on_the_results": {"remarks": ["1 of the 6 melts showed Bragg peaks at first, and ended amorphous only when cooled again, faster."]}, "run_times": ["r²SCAN+rVV10 relaxation, perturbation theory with a field and Allen–Feldman sums in our DFT code (99 atoms): 604 s on 16 vCPUs (AMD EPYC)."]}